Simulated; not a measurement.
{"film": "amorphous In₂O₃ (in cells of 150 atoms)", "defect": "one added H", "series": "Added H atoms in amorphous In₂O₃ (in cells of 150 atoms), from site to site", "method": "Plane-wave PAW DFT in our DFT code, at the one k-point (¼, ¼, ¼) and at the film's own fixed lattice. r²SCAN found the structures, with the middle of a smooth cutoff at 330 eV in the searches and then at 540 eV. HSE06, DD-PBE0 and HISS are single points at those structures, at 510 eV. DD-PBE0 has 1/ε∞ = 0.238 of exact exchange, by the film's calculated ε∞, and HISS is a double range-separated hybrid. An even number of electrons was relaxed without spin, and then tested for a lower magnetic state in r²SCAN, but in the hybrids only at saddles with a narrow gap. \"HSE06, relaxed\" is no single point, but has each structure converged again in HSE06. At each charge DFT relaxed starting structures about the site, and for a full shell that stayed there a learned potential proposed more. The lowest form at the site was taken, which needn't be the lowest in the cell. Where hops were searched, it then settled, step by step, into any lower minimum that it reaches with its electrons kept, either over less than 0.2 eV or, if that minimum is no hop away, by a way no higher than its lowest hop. Values are for the settled form unless they say otherwise. H was searched throughout one sphere, of radius 3.5 Å about an O, so its forms lie at different places. At +1 it's a hydroxyl. At −1 it was searched as H⁻ on metal, and separately as a hydroxyl beside two electrons that metals trap within 4.2 Å of the H, and a level takes the lower of those in each method unless it says otherwise. That second search mostly began by drawing two metals together as the O between them made way, or by making room for a lone pair on any Sn, Sb or Ge. It had no learned potential, hops or settling, so how fast its form arises is unknown, and charge 0 wasn't started from it. A formation energy has the Fermi level at the conduction edge, counts O from ½O₂ and H from ½H₂ at rest, and has Kumagai and Oba's correction for a charge's images. A level (q/q′) is the Fermi level at which those charges tie. Levels are counted from the same method's conduction edge in the perfect cell, with its atoms at rest, so a negative one is in the gap and a positive one in the band. That edge is at Γ, from a 2×2×2 mesh. Electrons that spread over more than a quarter of the atoms are the band's, and give no value. Atoms' shares and charges, lengths and harmonic wavenumbers are r²SCAN's. A free energy adds the ideal gas and three modes for each atom that comes or goes, and no other change in the film's vibrations or edges. To see whether the glass itself had relaxed, each full shell's form was undone, with any missing O put back in the best of up to 25 holes. A form one hop away wasn't, and may include such a gain. It's the end of one of the lowest few hops, and others may end lower. A metal counts as bonded to O and to H within 2.65 and 2.45 Å for In. A bond to O is broken or made if it passes that by 0.15 Å on both sides. Coordinates are in Å from the O, the vacant site, the H or the middle of two H.", "film's_making": "The film is modelled by 6 cubic and periodic cells of 150 atoms, with no surface and no hydrogen of their own. They're fully oxidised (In at +3), so no cation dopes them, and they have no carriers. A learned potential cooled each from a melt, at 30 K/ps from 1,900 to 700 K, at no pressure. 6 more of this film's cells were dropped for beginning to crystallise. r²SCAN relaxed the cells to zero pressure, though a cube keeps a shear stress, mostly of 1 to 2 GPa, and aged them: it put a vacancy (neutral, and +2) or a proton at each O, or a hydride beside each metal atom, relaxed, undid that and relaxed again, and kept forms that were over 0.04 eV lower with no O–O or metal–metal bond. A wider search can still find lower ones. A sputtered or ALD film isn't made so, and its structure may differ.", "known_errors": "A random sample of defects was repeated, across some tens of amorphous oxides of In or Sn with various other cations. At the same structures, 34 r²SCAN levels differed in VASP by 0.03 eV, and 70 formation energies by 0.05 (root mean squares; 2 and 4% of the gap). From each method's conduction edge, 136 levels lay on average 0.53 eV higher in r²SCAN than in the RPA with G₀W₀'s edge, and 0.38 higher in HSE06 (20 and 14% of G₀W₀'s gap). DD-PBE0's and HISS's differed from the RPA's by 2 and 4% of it (root mean squares), though their gaps are 19 and 23% wider. None of those was a one-electron level, or that of a hydroxyl's own search. At 16 sites in ten oxides with other cations than In, Ga and Zn, about 50% more starts were added to r²SCAN's search for a hydroxyl at −1. Fourteen kept their energy within 0.05 eV. One came out 0.09 eV higher, and one 0.74 lower, which lowers its level by about a third of r²SCAN's gap. The following tests are of the same methods in amorphous In–Ga–Zn oxides. At 34 sites r²SCAN's search was repeated with twice the effort and another seed. Of their 60 forms, 49 kept their energy within 0.05 eV. Seven came out lower, by up to 0.4 eV (about 30% of r²SCAN's gap), and four higher, by up to 0.75. Forms in five compositions were relaxed again in cells eight times as large, in r²SCAN at the lower cutoff and with no new search. Some bare vacancies then gave their electrons to the band, and fell by 0.4 to 1.5 eV (30% of r²SCAN's gap or more), so the small cell can hold forms that a film wouldn't. They were all three neutral ones whose filled level lay within 0.3 eV of the conduction edge, three of 13 from there to 0.7, and seven of nine at +1 within 0.6, but none of 13 deeper forms. With electrons kept at the defect, 39 levels moved by 0.05 eV (root mean square; 4% of that gap), and 81 formation energies by 0.06, but 20 others, in which more than five atoms move over 0.5 Å, by 0.18 (15%). Those tests were made before the hydroxyl was searched at −1. With about twice the starts its energy stayed within 0.05 eV at 17 of 24 sites, fell at six, by up to 0.3 eV (about 25% of r²SCAN's gap), and rose at one, by 0.4. A site then also starts from the whole cell's other minima, which lowered about one in eight, by a median of 0.3 eV and up to 1.2. Others may be missed by as much. In cells eight times as large, 20 forms with two electrons trapped beside one H were relaxed again too. Five of the nine whose filled level lay over r²SCAN's conduction edge or within 0.3 eV of it gave them to the band, but none of 11 deeper ones. With their electrons kept, their levels moved by 0.05 eV (root mean square; 3% of r²SCAN's gap). With the hydroxyl, 13 r²SCAN levels differed in VASP by 0.02 eV (2% of the gap), and 11 lay on average 0.57 eV over the RPA's, HSE06's 0.36 over, DD-PBE0's 0.04 under and HISS's 0.06 over (19, 12, 1 and 2% of G₀W₀'s gap). The correction for images puts its whole charge at the H, which by a model of two point charges lowers its level by about 0.02 eV.", "lab_check": "Nothing that this method gives for defects in this film has been checked against measurements. Against six measured amorphous oxides with Sn or Mg, HSE06's gaps were on average 31% too narrow, and HISS's and DD-PBE0's 12 and 15% off (root mean squares). What follows is of the same method in oxides of In, Ga and Zn alone. We found no measured thermodynamic level or formation energy of this defect in an amorphous film, so those and their trends with composition are unchecked. r²SCAN and HSE06 make H a shallow donor in crystalline ZnO, In₂O₃ and β-Ga₂O₃, as H or muonium is observed to be, while DD-PBE0 and HISS put its (+1/−1) level 0.3 eV under β-Ga₂O₃'s conduction edge. In dense amorphous InGaZnO₄ each method makes the lowest H⁺ stabler than the lowest H⁻ up to the conduction edge, in all eight cells, and in HSE06 no neutral atom was stable at any of 58 sites, as measured carriers and muons imply. A hydroxyl beside two trapped electrons, which was searched after that check, is stabler than the cell's lowest H⁺ at the edge in one of them in DD-PBE0 and HISS, and in none in r²SCAN or HSE06. With no bar set, H⁻'s filled level there (at the 50 or so sites where it stood out from the valence band) was on average 27% shallower in HSE06 than a measured state that grows with H but may be OH's, and 3 to 6% deeper in HISS and DD-PBE0. Five of hydrogen's harmonic wavenumbers in crystalline ZnO and In₂O₃ were 5.3% from measured ones in r²SCAN (root mean square, with the stretches' anharmonicity taken out), which just misses our bar of 5%. HSE06's gap of amorphous InGaZnO₄ is 21% under measured ones, and DD-PBE0's and HISS's are 8 to 9% over.", "cell": {"atoms": "In60 O90", "side_Å": 12.55, "film's_density_g/cm³": 7.01}, "site": "cell 6, site 63, an O that was chosen at random, apart from its cell's others", "cell's_gap_eV": {"r²SCAN": 0.96, "HSE06": 1.88, "DD-PBE0": 2.46, "HISS": 2.8, "HSE06, relaxed": 1.97}, "calculated_static_permittivity_in_the_correction": 16.6, "charges": [{"charge": "+1", "starting_structures": "61, of which 12 went to another place or bonding", "hydrogen_is": "a hydroxyl", "hydrogen": [{"nearest_O_Å": 1.039, "next_O_Å": 1.43, "between_those_O_Å": 2.47, "nearest_O's_metals": "In at 2.15 Å (5 O), In at 2.22 Å (6 O), In at 2.32 Å (6 O)", "Bader_charge_e": 0.62}], "from_the_chosen_site_Å": 2.78, "film's_change": {"furthest_move": "O by 0.74 Å", "move_over_0.5_Å": "1 O", "bonds_broken": "1 In–O", "bonds_made": "2 In–O"}, "atoms_within_3.5_Å_xyz": "H 0.00 0.00 0.00; O -0.81 0.24 0.60; O 1.07 -0.28 -0.91; In -1.99 1.44 -0.84; In 2.55 0.77 0.13; In -0.22 1.75 2.01; In 1.06 -2.36 -0.75; In -1.42 -1.82 1.50; O -1.15 -2.46 -0.50; O 0.77 -2.20 1.50; In -1.41 -1.31 -2.18; O -0.85 0.72 -2.72; O 1.74 0.97 2.18; In 1.35 0.97 -2.72; O 2.02 2.38 -1.21; O -3.13 -0.29 -1.33", "H's_wavenumbers_cm⁻¹": [2306, 1309, 1221], "formation_energy_eV": {"r²SCAN": -1.67, "HSE06": -1.64, "DD-PBE0": -1.37, "HISS": -1.33, "HSE06, relaxed": -1.59}, "of_which_the_images'_correction_in_r²SCAN_eV": 0.08, "to_add_for_a_free_energy_eV": {"for its H, against 0.05 bar of H₂": {"100 °C": 0.42}}}, {"charge": "0", "searched_without": "any start from the hydroxyl beside trapped electrons, which with one electron may be a form too, and the lowest", "starting_structures": "2, of which 1 trapped their charge elsewhere in the film and 1 gave electrons to the conduction band", "no_form": "r²SCAN found none here, and the hybrids weren't tried."}, {"charge": "−1", "searched_as": "H⁻ on metal", "starting_structures": "45, of which 18 gave electrons to the conduction band and 2 went to another place or bonding", "hydrogen_is": "H on metal", "hydrogen": [{"nearest_O_Å": 2.587, "its_metals": "In at 1.98 Å (5 O), In at 2.09 Å (5 O), In at 2.30 Å (5 O)", "Bader_charge_e": -0.47}], "from_the_chosen_site_Å": 2.76, "film's_change": {"furthest_move": "O by 2.00 Å", "move_over_0.5_Å": "3 O and 1 In", "bonds_broken": "2 In–O", "bonds_made": "3 In–O"}, "atoms_within_3.5_Å_xyz": "H 0.00 0.00 0.00; In 1.44 0.09 -1.36; In -0.59 -0.59 1.92; In -1.54 -1.53 -0.76; O -0.38 -2.46 0.71; O -2.17 0.36 -1.50; O 0.60 2.06 -1.85; O 2.05 -1.90 -0.96; O 2.69 1.25 0.03; O 1.51 -1.09 2.33; O -2.59 -0.91 1.39; O -1.61 1.41 2.39; In 1.68 -2.85 0.92", "H's_wavenumbers_cm⁻¹": [1121, 819, 619], "highest_filled_Kohn–Sham_level_with_over_8%_on_H,_where_near_or_over_the_valence_edge_eV": {"HISS": -2.66}, "formation_energy_eV": {"r²SCAN": 1.72, "HSE06": 1.75, "DD-PBE0": 1.48, "HISS": 1.49}, "of_which_the_images'_correction_in_r²SCAN_eV": 0.07, "to_add_for_a_free_energy_eV": {"for its H, against 0.05 bar of H₂": {"100 °C": 0.27}}}, {"charge": "−1", "searched_as": "a hydroxyl beside two trapped electrons", "starting_structures": "90, of which 70 gave electrons to the conduction band, 7 trapped their charge elsewhere in the film and 3 went to another place or bonding", "hydrogen_is": "a hydroxyl", "hydrogen": [{"nearest_O_Å": 1.018, "next_O_Å": 1.5, "between_those_O_Å": 2.51, "nearest_O's_metals": "In at 2.16 Å (6 O), In at 2.18 Å (5 O), In at 2.34 Å (6 O)", "Bader_charge_e": 0.64}], "trapped_electrons": {"of_the_highest_filled_level": "In with 3 O has 23% (and gains 0.82 e), In with 5 O has 9% (and gains 0.26 e)", "closest_of_those_metals": "In–In at 2.82 Å, against 4.53 in the perfect film"}, "from_the_chosen_site_Å": 2.89, "film's_change": {"furthest_move": "In by 1.90 Å", "move_over_0.5_Å": "1 In and 2 O", "bonds_broken": "3 In–O", "bonds_made": "2 In–O"}, "atoms_within_3.5_Å_xyz": "H 0.00 0.00 0.00; O -0.71 0.50 -0.54; O 1.12 -0.62 0.78; In -0.15 2.57 -0.88; In -2.79 0.25 -0.03; In 2.81 -0.05 -0.39; In -1.03 -0.21 -2.74; O 2.01 1.98 -0.85; In 0.70 -2.77 0.80; In 0.81 -0.34 2.86; O 0.15 -1.99 -2.28; O -1.14 -1.02 2.72; O 0.10 1.72 -2.84; O -2.78 -0.92 -1.78; O -1.21 -3.25 0.18", "H's_wavenumbers_cm⁻¹": [2636, 1180, 1085], "trapped_electrons'_Kohn–Sham_level_eV": {"r²SCAN": 0.0, "HSE06": -0.46, "DD-PBE0": -1.02, "HISS": -0.94, "HSE06, relaxed": -0.62}, "formation_energy_eV": {"r²SCAN": 0.84, "HSE06": 0.72, "DD-PBE0": 0.45, "HISS": 0.59, "HSE06, relaxed": 0.67}, "of_which_the_images'_correction_in_r²SCAN_eV": 0.06, "to_add_for_a_free_energy_eV": {"for its H, against 0.05 bar of H₂": {"100 °C": 0.42}}, "relaxed_at_+1,_in_r²SCAN_at_the_lower_cutoff": {"over_the_form_given_at_+1_eV": 0.77, "film's_furthest_atom_from_its_first_place_Å": 1.61}}], "level_(+1/−1)_from_the_conduction_edge_eV": {"r²SCAN": 1.26, "HSE06": 1.18, "DD-PBE0": 0.91, "HISS": 0.96, "HSE06, relaxed": 1.13}, "that_level_with_each_form_at_−1_eV": {"searched as H⁻ on metal": {"r²SCAN": 1.7, "HSE06": 1.7, "DD-PBE0": 1.43, "HISS": 1.41}, "searched as a hydroxyl beside two trapped electrons": {"r²SCAN": 1.26, "HSE06": 1.18, "DD-PBE0": 0.91, "HISS": 0.96, "HSE06, relaxed": 1.13}}, "stable_charge_at_the_conduction_edge,_before_any_hop": {"r²SCAN": "+1", "HSE06": "+1", "DD-PBE0": "+1", "HISS": "+1", "HSE06, relaxed": "+1"}, "those_methods_agree_on_it": true, "notes": ["In the first form at −1, relaxing in HSE06 led to another structure, with a move of 0.5 Å, so that has no value.", "In the second form at −1, in r²SCAN, the highest filled level lies over the conduction edge or within 0.3 eV of it, so in a larger cell the band may take its electrons.", "In the second form at −1, the film doesn't go back once the defect is undone, but in r²SCAN stays 0.50 eV over where it began."], "note_on_the_runs": "A run of rough relaxations has up to four, with the time of all and the steps of the longest.", "run_times": ["rough r²SCAN relaxations of a search, in our DFT code, 59 runs (150 to 151 atoms): 82 to 1,722 s each on 4 vCPUs (AMD EPYC, Intel Xeon).", "relaxations with a learned potential, and not DFT, 2 runs (151 atoms): 6 to 10 s each on one shared H100.", "r²SCAN relaxation and single point, in our DFT code, 6 runs (150 to 151 atoms): 118 to 220 s each on 8 vCPUs (AMD EPYC, Intel Xeon).", "single points in HSE06, DD-PBE0, HISS, with the search for lower states, in our DFT code, 3 runs (151 atoms): 558 to 2,024 s each on 16 vCPUs (AMD EPYC, Intel Xeon).", "HSE06 relaxation and single point, in our DFT code, 3 runs (151 atoms): 359 to 1,171 s each on 16 vCPUs (AMD EPYC, Intel Xeon).", "r²SCAN force constants by finite differences, in our DFT code, 3 runs (151 atoms): 414 to 462 s each on 8 vCPUs (Intel Xeon).", "the molecule H₂ in each method, in our DFT code (2 atoms): 105 s on 8 vCPUs (AMD EPYC).", "single points in HSE06, DD-PBE0, HISS, with the search for lower states, in our DFT code (150 atoms): 49 s on one H100.", "HSE06 relaxation and single point, in our DFT code (150 atoms): 26 s on one H100.", "single points in r²SCAN, HSE06, DD-PBE0, HISS, with the search for lower states, in our DFT code (150 atoms): 2,131 s on 32 vCPUs (AMD EPYC).", "single points in HSE06, with the search for lower states, in our DFT code (150 atoms): 726 s on 32 vCPUs (AMD EPYC)."]}